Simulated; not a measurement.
{"formula": "Ta3Nb8Pt2", "space_group": "P-1", "property": "plasma frequency and Fermi velocity", "method": {"name": "r²SCAN", "program": "The DFT code and BoltzTraP2 26.3.1", "known_error": "In our tests on 28 metals, its plasma frequencies missed the measured ones by 13% in the median and were mostly too high, most of all in the magnets Fe and FeSn, at 1.7 and 2.6 times the measured."}, "notes": ["BoltzTraP2 interpolated the bands from 11018 irreducible k-points. The sums over the Fermi surface are at 300 K, without spin–orbit coupling. The plasma frequency is Drude's, unscreened. All electrons are taken to have one mean free path λ, which isn't calculated. Correlations that make electrons heavier are left out."], "structure": {"cell": {"a": 5.414, "b": 7.089, "c": 7.164, "alpha": 61.78, "beta": 69.56, "gamma": 77.62}, "sites": [["Ta", "1a", 0, 0, 0], ["Ta", "2i", 0.2206, 0.46, 0.6145], ["Nb", "2i", 0.0859, 0.1532, 0.5361], ["Nb", "2i", 0.1563, 0.3036, 0.0781], ["Nb", "2i", 0.3119, 0.6168, 0.1543], ["Nb", "2i", 0.3753, 0.7641, 0.6962], ["Pt", "2i", 0.4608, 0.9185, 0.2419]], "relaxed_in": "r²SCAN", "starting_structure": "a calculated one from the Alexandria database"}, "values": {"plasma_frequency_eV": 3.2, "rms_fermi_velocity_1e5_m_per_s": 2.96, "resistivity_times_mean_free_path_1e-16_ohm_m2": 15.6, "lowest_plasma_frequency_eV": 3.0, "highest_plasma_frequency_eV": 3.42, "resistivity_times_mean_free_path_along_best_axis_1e-16_ohm_m2": 14.3, "resistivity_times_mean_free_path_along_worst_axis_1e-16_ohm_m2": 17.2}, "ground_state": {"method": "r²SCAN", "program": "dft", "energy_above_hull_meV_per_atom": 75, "magnetic_order": "none"}, "notes_on_the_results": {"notes": ["The plasma frequency is 3.42 eV at 22° from [1−10], 3.18 at 21° from [11−1] and 3.00 at 20° from c, with a root mean square of 3.20. On their own k-mesh, these sums have 0.78 states per eV and atom at the Fermi level.", "The resistivity times λ is 14.3 × 10⁻¹⁶ Ω m² at 23° from [1−11], 15.5 at 25° from the normal to the bc plane and 17.2 at 10° from [111], with a harmonic mean of 15.6."]}, "run_times": {"this_property": ["r²SCAN single point with band energies, 22 runs (13 atoms, 240 k-points): from 22 s (bands at 320 k-points) to 2.1 min (bands at 1,101 k-points) on 16 vCPUs (Intel Xeon), summing to 24 min.", "BoltzTraP2, band interpolation and Boltzmann transport, 3 runs (13 atoms, 8 bands): from 4 s (182 irreducible k-points) to 8 s (1,327 irreducible k-points) on 4 vCPUs (Intel Xeon), summing to 16 s.", "BoltzTraP2, band interpolation and Boltzmann transport, 2 runs (13 atoms, 8 bands): 37 s (3,877 irreducible k-points) and 4.5 min (11,018 irreducible k-points) on 32 vCPUs (AMD EPYC).", "Together these used 9.1 vCPU-hours."]}}